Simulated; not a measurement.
{"formula": "Y4C7", "space_group": "P2_1/c", "property": "Raman spectrum", "method": {"name": "harmonic modes at Γ, from force constants by perturbation theory in r²SCAN", "program": "The DFT code, with our own scripts for the modes and their symmetries", "known_error": "In our tests on 8 metals, half of 23 measured Raman lines were met within 2.1%, but three were 13 to 15% off."}, "notes": ["Only a few kinds of bond are examined in naming a mode's motion, so it may also stretch others.", "The lines' areas aren't calculated.", "The k-points can move a metal's low modes far: in our tests a denser mesh raised one by half in one metal, and made a large imaginary one real in another."], "caution": "Some of these results are doubtful; see the notes after them.", "structure": {"cell": {"a": 3.712, "b": 13.71, "c": 6.471, "beta": 104.61}, "sites": [["Y", "4e", 0.0542, 0.1632, 0.1605], ["Y", "4e", 0.3675, 0.0553, 0.7397], ["C", "2a", 0, 0, 0], ["C", "4e", 0.2667, 0.6049, 0.0495], ["C", "4e", 0.3805, 0.6964, 0.0472], ["C", "4e", 0.4674, 0.2162, 0.9237]], "relaxed_in": "r²SCAN", "starting_structure": "a calculated one from the Materials Project"}, "values": {"lines_allowed_by_symmetry": 30, "strongest_line_cm-1": null, "strongest_line_percent_of_area": null, "strongest_line_efficiency_1e-9_per_cm_per_sr": null, "total_efficiency_1e-9_per_cm_per_sr": null, "lines": [{"frequency_cm-1": 86, "symmetry": "Ag", "kinetic_energy_and_motion": "Y 84%, C 16%"}, {"frequency_cm-1": 102, "symmetry": "Ag", "kinetic_energy_and_motion": "Y 85%, C 15%"}, {"frequency_cm-1": 116, "symmetry": "Ag", "kinetic_energy_and_motion": "Y 99%"}, {"frequency_cm-1": 117, "symmetry": "Bg", "kinetic_energy_and_motion": "Y 99%"}, {"frequency_cm-1": 123, "symmetry": "Bg", "kinetic_energy_and_motion": "Y 96%"}, {"frequency_cm-1": 138, "symmetry": "Ag", "kinetic_energy_and_motion": "Y 96%"}, {"frequency_cm-1": 139, "symmetry": "Bg", "kinetic_energy_and_motion": "Y 98%"}, {"frequency_cm-1": 172, "symmetry": "Bg", "kinetic_energy_and_motion": "Y 98%"}, {"frequency_cm-1": 181, "symmetry": "Ag", "kinetic_energy_and_motion": "Y 88%"}, {"frequency_cm-1": 188, "symmetry": "Bg", "kinetic_energy_and_motion": "Y 94%"}, {"frequency_cm-1": 219, "symmetry": "Ag", "kinetic_energy_and_motion": "Y 92%"}, {"frequency_cm-1": 245, "symmetry": "Bg", "kinetic_energy_and_motion": "Y 70%, C 30%"}, {"frequency_cm-1": 245, "symmetry": "Ag", "kinetic_energy_and_motion": "C 82%, Y 18%; shifts C₃ groups"}, {"frequency_cm-1": 271, "symmetry": "Bg", "kinetic_energy_and_motion": "C 76%, Y 24%; shifts C₃ groups"}, {"frequency_cm-1": 277, "symmetry": "Ag", "kinetic_energy_and_motion": "C 82%, Y 18%; shifts C₃ groups"}, {"frequency_cm-1": 290, "symmetry": "Ag", "kinetic_energy_and_motion": "C 94%; shifts C₃ groups"}, {"frequency_cm-1": 313, "symmetry": "Bg", "kinetic_energy_and_motion": "C 97%"}, {"frequency_cm-1": 352, "symmetry": "Bg", "kinetic_energy_and_motion": "C 95%; turns C₃ groups"}, {"frequency_cm-1": 353, "symmetry": "Bg", "kinetic_energy_and_motion": "C 91%; shifts C₃ groups"}, {"frequency_cm-1": 376, "symmetry": "Ag", "kinetic_energy_and_motion": "C 100%; turns C₃ groups"}, {"frequency_cm-1": 428, "symmetry": "Ag", "kinetic_energy_and_motion": "C 88%; stretches Y–C"}, {"frequency_cm-1": 467, "symmetry": "Bg", "kinetic_energy_and_motion": "C 97%; shifts C₃ groups"}, {"frequency_cm-1": 602, "symmetry": "Ag", "kinetic_energy_and_motion": "C 100%; turns C₃ groups"}, {"frequency_cm-1": 608, "symmetry": "Bg", "kinetic_energy_and_motion": "C 100%; turns C₃ groups"}, {"frequency_cm-1": 684, "symmetry": "Bg", "kinetic_energy_and_motion": "C 99%; bends C₃ groups"}, {"frequency_cm-1": 684, "symmetry": "Ag", "kinetic_energy_and_motion": "C 99%; bends C₃ groups"}, {"frequency_cm-1": 1197, "symmetry": "Bg", "kinetic_energy_and_motion": "C 100%; stretches C–C symmetrically"}, {"frequency_cm-1": 1202, "symmetry": "Ag", "kinetic_energy_and_motion": "C 100%; stretches C–C symmetrically"}, {"frequency_cm-1": 1727, "symmetry": "Ag", "kinetic_energy_and_motion": "C 100%; stretches C–C antisymmetrically"}, {"frequency_cm-1": 1798, "symmetry": "Bg", "kinetic_energy_and_motion": "C 100%; stretches C–C antisymmetrically"}], "optical_modes_by_where_symmetry_allows_them": {"Raman": "15Ag + 15Bg", "infrared": "17Au + 16Bu"}}, "ground_state": {"method": "r²SCAN", "program": "dft", "energy_above_hull_meV_per_atom": 0, "magnetic_order": "none"}, "notes_on_the_results": {"notes": ["In r²SCAN the crystal has no gap, so any laser would be in resonance.", "A separate calculation of its harmonic spectrum, by frozen waves, found no imaginary mode at its own wavevectors.", "The remaining notes are on the crystal's structure and ground state.", "The ground state's bands, in r²SCAN, touch or overlap only slightly, and that functional can close a real gap."]}, "run_times": {"this_property": ["r²SCAN DFPT Γ-point phonons with their ground state (22 atoms, 288 k-points): 48 min on 16 vCPUs (AMD EPYC)."]}}